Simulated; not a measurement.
{"formula": "BiBSe3O9", "space_group": "P2_1/c", "property": "refractive index and optical absorption", "method": {"name": "r²SCAN by independent particles, moved to HSE06's gap, without excitons, local fields, phonons or spin–orbit coupling", "program": "dft", "known_error": "In our tests on 54 crystals with direct gaps over 1.2 eV, it missed the refractive index measured below the gap by 3% on average, while Abbe numbers were about a quarter too high, and absorption near the edge was often only half the measured."}, "notes": ["If p, d or f levels of Bi form a band edge, spin–orbit coupling mixes them, which can brighten a weak or forbidden transition, though not one that parity forbids, and can shrink the spread between polarisations.", "The onsets share the error of HSE06's gap. In our tests on 56 compounds of Tl, Pb or Bi, HSE06 without spin–orbit coupling missed the measured gap by 0.5 eV on average, and was usually too wide.", "The remaining notes are on the crystal's structure and ground state.", "With spin–orbit coupling a gap in r²SCAN is usually too narrow, so it needn't be nearer the real one than the gap without."], "caution": "Some of these results are doubtful; see the notes after them.", "values": {"refractive_index_at_long_wavelengths": 1.99, "electronic_permittivity": 3.96, "refractive_index_at_589_nm": 2.04, "refractive_index_at_589_nm_by_polarisation": {"nearly perpendicular to the bc plane": 1.98, "at 8° from c": 2.05, "along b": 2.07}, "birefringence_at_long_wavelengths": 0.079, "birefringence_at_589_nm": 0.086, "abbe_number": 30, "onset_of_direct_absorption_at_1_per_μm_eV": 4.97, "onset_above_band_gap_eV": 0.25, "onset_of_direct_absorption_at_10_per_μm_eV": 5.27, "direct_absorption_at_589_nm_per_μm": 0, "efficiency_of_an_ideal_solar_cell_0.5_μm_thick_by_direct_absorption_percent": 0.0}, "structure": {"cell": {"a": 7.53, "b": 7.54, "c": 15.366, "beta": 119.55}, "sites": [["Bi", "4e", 0.071, 0.0498, 0.268], ["B", "4e", 0.3526, 0.0322, 0.5608], ["Se", "4e", 0.0539, 0.2034, 0.9617], ["Se", "4e", 0.3639, 0.724, 0.4481], ["Se", "4e", 0.4068, 0.1339, 0.7502], ["O", "4e", 0.0466, 0.6806, 0.6665], ["O", "4e", 0.1135, 0.7479, 0.362], ["O", "4e", 0.2147, 0.0384, 0.0112], ["O", "4e", 0.2229, 0.1194, 0.465], ["O", "4e", 0.2656, 0.0461, 0.6265], ["O", "4e", 0.2759, 0.0308, 0.7981], ["O", "4e", 0.3096, 0.1593, 0.2285], ["O", "4e", 0.3753, 0.6612, 0.0475], ["O", "4e", 0.4372, 0.6108, 0.89]], "relaxed_in": "r²SCAN", "starting_structure": "a calculated one from the Open Quantum Materials Database"}, "ground_state": {"method": "r²SCAN", "program": "dft", "energy_above_hull_meV_per_atom": 0, "magnetic_order": "none"}, "notes_on_the_results": {"notes": ["Every transition is moved up by 0.87 eV, which makes the least direct gap 4.81 eV, as in HSE06. The band gap in HSE06 is 4.72 eV, and without phonons nothing is absorbed between the two.", "The transition across r²SCAN's least direct gap, at Γ, is weak: its Kane energy 2|p|²/m is 0.11 eV, as a mean over polarisations. The first transition at that point whose mean Kane energy is 1 eV or more lies 0.34 eV higher.", "Some polarisation reaches 1 per μm at 4.84 eV, and at 5.16 eV all of them do, a spread of 0.32 eV. The first polarisation lies nearly perpendicular to the bc plane and the last at 20° from c, 64° apart.", "Up to 12 eV, the mean ε₂, smoothed by 0.1 eV, has a peak of 5.8 at 7.0 eV.", "Spin–orbit coupling, which is left out, narrows the least direct gap by 0.65 eV, and may move the onsets by as much.", "The remaining notes are on the crystal's structure and ground state.", "The ground state's band edges weren't searched for again with spin–orbit coupling, so its gap with that may be too wide.", "Without spin–orbit coupling, a wide gap in r²SCAN of an oxide of Bi is typically within about 10% of the measured edge of absorption."]}, "run_times": {"this_property": ["HSE06 single point with band energies (56 atoms, 8 k-points, bands at 4 k-points): 49 s on 32 vCPUs (Intel Xeon).", "r²SCAN single point with independent-particle optics (56 atoms, 24 k-points, 12-point k-mesh for the optics, 403 bands, k·p interpolation between the k-points): 56 s on 16 vCPUs (AMD EPYC).", "r²SCAN single point with independent-particle optics (56 atoms, 24 k-points, 1 k-point for the optics, 95 empty bands): 34 s on 16 vCPUs (AMD EPYC).", "Together these used 50 vCPU-minutes."]}}